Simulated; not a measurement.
{"material": "amorphous Ge₁₉Se₅₅Te₂₆", "family": "infrared chalcogenide glasses", "design": {"base": "Se", "second": "Ge", "second_percent": 19, "third": "Te", "third_percent": 26, "fourth": null, "fourth_percent": 0}, "nominal_atomic_percent": {"Ge": 19.0, "Se": 55.0, "Te": 26.0}, "method": "One cell of this glass, which learned potentials quenched from the melt and DFT then relaxed. One cell's values scatter about the glass's. The melts were cooled under a load, which was chosen to bring six trial glasses near their measured densities. So fast a quench leaves more disorder than a real glass has, and the composition may really crystallise or unmix. VASP then calculated the cells in r²SCAN+rVV10 at one k-point, without spin. A cell counts as relaxed if no force is over 0.15 eV/Å. A learned potential proposes how the ions follow a strain or a field, and directions in which it slides are pinned. That can leave one cell's modulus a fifth too high. The moduli are Voigt's averages, an upper bound. Neighbours are counted within 0.4 Å of the sum of their covalent radii but not across four-membered rings, and their means are over the atoms. The mean bond length averages each kind of bond's median. The formation energy is from the elements' crystals and molecules, whose runs had their own cutoff and k-meshes, with no correction. The electrons' responses are plain r²SCAN's. The spectrum is of independent electrons on a finer mesh, with the empty bands raised by HSE06's shift. Tauc's line is fitted where α is 100,000 to 400,000 per cm. The index is at 1550 nm, from that spectrum alone. The index leaves out the defects' absorption, below the Tauc gap or under 0.25 eV in r²SCAN. A nearly gapless cell's index can be a fifth from the others'.", "check_against_measurements": {"summary": "Against measurements on chalcogenide films and glasses, this method's mean error, and its root-mean-square error in a change, were: density 3% low and 4% (32 cases, and 1 with no value); Young's modulus 14% low and 20% (32 cases); index 7% high and 11% (18 cases); dielectric constant κ 4% high and 24% (8 cases, and 2 with no value); Tauc gap 22% low and 29% (27 cases). Over amorphous materials of all sorts, they were 1% high and 2% for 50 bond lengths, and 1% high and 13% for 53 coordination numbers. Between like materials the Tauc gap did no better than predicting no change. There were too few cases to judge dielectric constant κ. No formation energy or thermal conductivity was compared.", "properties": {"density": {"bar": "met", "least_change_taken_as_resolved": "10%"}, "Young's modulus": {"bar": "missed, with an error in a change of 20%, against a bar of 13% and 44% for predicting no change", "least_change_taken_as_resolved": "22%"}, "refractive index": {"bar": "missed, with an error in a change of 11%, against a bar of 3.5% and 22% for predicting no change", "least_change_taken_as_resolved": "13%"}, "mean bond length": {"bar": "missed, with an error in a change of 2.7% among films, against a bar of 2% and 22% for predicting no change", "least_change_taken_as_resolved": "4%"}, "mean coordination number": {"bar": "missed, with an error in a change of 13% (15% among films), against a bar of 10% and 69% for predicting no change", "least_change_taken_as_resolved": "17%"}}, "failed": {"Tauc gap, between like materials": "an error in a change of 29%, against a bar of 9% and 24% for predicting no change"}}, "atoms_in_the_cell": {"Ge": 19, "Se": 55, "Te": 26}, "density_g_per_cm3": 4.627, "mean_coordination": 2.46, "mean_bond_length_angstrom": 2.491, "formation_energy_ev_per_atom": -0.067, "static_dielectric_constant": 15.174, "refractive_index": 3.026, "tauc_gap_ev": 1.222, "electronic_dielectric_constant": 8.676, "hse06_gap_between_levels_at_gamma_ev": 1.44, "failures": ["It gave no elastic constants. They came out unstable, which this method's noise can cause."], "structure_from_the_learned_potential": {"cubic_cell_side_angstrom": 14.882, "positions_angstrom": {"Ge": [[3.612, 8.673, 3.313], [1.687, 10.23, 5.731], [0.011, 3.35, 14.23], [13.051, 0.512, 0.567], [11.355, 14.267, 9.173], [0.019, 5.695, 8.657], [12.996, 3.921, 9.946], [13.726, 2.893, 6.532], [6.172, 11.13, 2.384], [13.187, 1.041, 11.934], [10.008, 9.289, 13.382], [5.976, 13.168, 11.974], [2.658, 5.793, 14.784], [2.918, 4.161, 4.179], [7.974, 13.218, 4.554], [12.975, 10.176, 13.404], [8.775, 13.439, 10.775], [13.174, 9.706, 6.667], [2.371, 1.694, 5.976]], "Se": [[13.41, 12.012, 6.039], [0.001, 8.574, 5.492], [1.35, 6.415, 12.896], [13.271, 9.537, 9.076], [2.504, 10.746, 3.568], [13.102, 2.38, 4.335], [14.401, 5.16, 6.37], [9.574, 0.668, 10.044], [4.715, 6.451, 13.94], [11.933, 2.853, 8.1], [0.513, 1.566, 12.697], [14.144, 11.398, 11.718], [2.157, 3.507, 0.413], [0.371, 1.16, 7.112], [9.096, 6.664, 9.14], [1.77, 7.253, 8.644], [14.181, 5.513, 13.561], [8.352, 9.669, 11.664], [4.179, 7.737, 5.429], [8.417, 11.018, 1.673], [0.767, 12.163, 6.801], [3.245, 14.294, 8.657], [3.619, 9.563, 6.974], [11.958, 8.224, 12.517], [4.667, 5.167, 2.934], [3.315, 3.838, 6.497], [11.075, 8.804, 6.279], [10.692, 12.168, 10.161], [12.987, 2.884, 0.708], [9.999, 12.077, 5.171], [5.284, 9.032, 1.686], [6.111, 11.706, 4.694], [6.562, 3.784, 3.394], [4.313, 0.036, 12.111], [4.844, 12.748, 1.175], [5.614, 4.721, 8.976], [11.639, 14.415, 2.223], [14.361, 9.548, 0.356], [11.314, 14.432, 6.756], [2.283, 1.935, 3.614], [7.411, 14.712, 6.315], [3.815, 14.724, 6.433], [8.066, 13.61, 13.036], [6.743, 12.783, 9.762], [13.581, 14.776, 9.9], [7.262, 4.48, 5.556], [0.485, 12.633, 13.443], [9.118, 8.158, 0.416], [12.82, 6.27, 9.691], [0.48, 3.732, 9.899], [11.029, 11.312, 14.188], [1.031, 5.64, 3.869], [11.943, 3.072, 11.87], [6.927, 5.772, 0.02], [12.049, 14.547, 13.458]], "Te": [[9.835, 5.681, 0.101], [8.592, 3.495, 11.39], [12.9, 12.156, 1.921], [6.538, 7.057, 8.988], [9.497, 9.214, 9.411], [5.864, 3.909, 11.455], [11.398, 4.308, 3.951], [9.56, 2.314, 2.995], [1.717, 7.241, 2.013], [0.181, 13.361, 3.162], [9.603, 5.941, 12.069], [0.74, 14.767, 0.865], [5.425, 0.078, 2.347], [9.149, 6.166, 5.277], [4.818, 11.092, 13.097], [4.377, 9.752, 10.745], [1.704, 10.667, 14.437], [9.711, 9.86, 3.84], [4.686, 1.35, 9.99], [2.533, 11.36, 9.392], [9.084, 2.375, 0.129], [9.482, 1.304, 6.303], [7.562, 8.554, 5.048], [8.137, 14.538, 2.244], [0.704, 9.122, 10.144], [6.467, 3.213, 0.073]]}}, "structure_relaxed_by_dft": {"cubic_cell_side_angstrom": 14.804, "positions_angstrom": {"Ge": [[3.786, 8.571, 3.415], [1.887, 10.252, 6.003], [0.032, 3.377, 14.103], [13.062, 0.508, 0.63], [11.337, 14.128, 9.138], [0.113, 5.728, 8.773], [12.95, 3.886, 9.937], [13.753, 3.039, 6.531], [6.147, 11.086, 2.274], [13.117, 0.995, 11.899], [9.882, 9.214, 13.167], [5.85, 12.742, 11.829], [2.583, 5.948, 14.531], [3.005, 4.163, 3.987], [7.965, 13.101, 4.494], [12.821, 10.163, 13.268], [8.692, 13.267, 10.657], [13.193, 9.689, 6.566], [2.422, 1.768, 5.886]], "Se": [[13.519, 11.986, 5.914], [0.246, 8.567, 5.588], [1.112, 6.566, 12.778], [12.973, 9.358, 8.916], [2.724, 10.658, 3.782], [13.19, 2.655, 4.289], [14.564, 5.241, 6.466], [9.615, 0.597, 10.127], [4.622, 6.637, 13.836], [11.941, 2.82, 8.054], [0.528, 1.53, 12.644], [13.924, 11.468, 11.611], [2.2, 3.643, 0.265], [0.443, 1.263, 7.068], [8.654, 6.563, 9.049], [1.736, 7.404, 8.784], [13.96, 5.459, 13.412], [8.278, 9.671, 11.412], [4.613, 7.623, 5.411], [8.421, 11.005, 1.675], [0.812, 12.136, 6.995], [3.048, 14.255, 8.528], [3.868, 9.952, 7.355], [11.85, 8.236, 12.259], [4.73, 5.046, 2.649], [3.467, 3.883, 6.308], [11.14, 8.682, 6.044], [10.624, 12.006, 10.035], [13.001, 2.892, 0.749], [9.942, 11.921, 5.183], [5.234, 8.979, 1.594], [5.97, 11.757, 4.558], [6.584, 3.675, 3.312], [4.097, 14.406, 12.042], [4.916, 12.651, 0.907], [4.693, 5.216, 9.61], [11.704, 14.358, 2.339], [14.186, 9.497, 0.31], [11.294, 14.361, 6.723], [2.308, 1.93, 3.518], [7.4, 14.584, 6.286], [3.825, 14.696, 6.367], [7.91, 13.342, 12.907], [6.666, 12.53, 9.615], [13.566, 14.675, 9.859], [7.096, 4.401, 5.535], [0.47, 12.615, 13.384], [9.056, 8.119, 0.297], [12.738, 6.213, 9.645], [0.524, 3.722, 9.987], [10.845, 11.246, 14.044], [1.066, 5.571, 3.654], [11.792, 2.965, 11.78], [7.223, 5.746, 14.786], [12.016, 14.433, 13.472]], "Te": [[9.82, 5.555, 14.767], [8.157, 3.469, 11.003], [12.875, 12.072, 1.893], [5.972, 7.377, 9.916], [9.393, 9.028, 9.189], [5.532, 3.918, 11.695], [11.351, 4.456, 3.911], [9.622, 2.397, 3.041], [1.8, 7.313, 2.0], [0.302, 13.139, 3.104], [9.434, 5.829, 11.566], [0.838, 14.644, 0.844], [5.497, 0.057, 2.13], [8.825, 6.205, 5.2], [4.975, 10.582, 13.077], [3.701, 8.937, 11.134], [1.631, 10.601, 14.329], [9.782, 9.762, 3.776], [4.474, 1.158, 10.097], [3.445, 11.342, 9.47], [9.237, 2.433, 0.177], [9.446, 1.269, 6.336], [7.145, 8.527, 4.892], [8.199, 14.437, 2.201], [0.405, 9.251, 10.176], [6.596, 3.18, 0.09]]}}, "run_times": ["melt and quench on a learned NEP in LAMMPS, and an anneal on PET-MAD-S 1.6, 6 runs (100 atoms): 898 to 1,143 s each on 4 vCPUs (AMD EPYC).", "r²SCAN+rVV10 relaxation in VASP, 6 runs (100 atoms): 620 to 1,621 s each on 16 vCPUs (AMD EPYC, Intel Xeon).", "r²SCAN response to a field in VASP, 2 runs (100 atoms): 2,414 to 3,370 s each on 16 vCPUs (AMD EPYC, Intel Xeon).", "r²SCAN+rVV10 force constants in VASP, 2 runs (100 atoms): 547 to 558 s each on 16 vCPUs (AMD EPYC, Intel Xeon).", "r²SCAN+rVV10 elastic constants in VASP, 5 runs (100 atoms): 773 to 1,273 s each on 16 vCPUs (AMD EPYC, Intel Xeon).", "HSE06 levels in VASP, 4 runs (100 atoms): 212 to 335 s each on 16 vCPUs (AMD EPYC, Intel Xeon).", "r²SCAN optical spectrum in VASP, 4 runs (100 atoms): 642 to 953 s each on 16 vCPUs (AMD EPYC).", "r²SCAN+rVV10 elastic constants in VASP, with no result: 1,542 s on 16 vCPUs (AMD EPYC).", "r²SCAN response to a field in VASP, with no result, 2 runs: 151 to 3,711 s each on 16 vCPUs (AMD EPYC, Intel Xeon)."]}